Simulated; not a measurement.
{"formula": "KLuCoO3", "space_group": "Cmcm", "property": "relaxed structure and formation energy", "method": {"name": "r²SCAN+U (U = 2.3 eV on Co)", "program": "dft", "known_error": "On oxides and halides with a U in our tests, it missed measured formation enthalpies by 0.03 eV per atom and volumes by 1% on average. Its competing phases and elements may have used any of our builds. Put on one zero, their energies agreed within 0.13 meV per atom in nine of ten, but about one magnetic run in fifty ended in another state."}, "notes": ["A learned potential took the relaxation's first steps, and DFT finished it. No distortion of lower symmetry was looked for, except any that an order of spins or orbitals brings, so the crystal may be unstable against one.", "The hull is built from a list of measured and predicted phases of these elements, in the same method. Most of those were relaxed by a learned potential and then loosely by DFT, which in a few left the potential's cell as it was.", "The energies of the metals with a U, and of O₂, F₂ and Cl₂, each have a shift that is fitted to measured formation enthalpies.", "A label such as O1 counts that element's sites, in the structure's order.", "The formation energy is relative to bcc K, hcp Lu (ferromagnetic in r²SCAN, unlike the real metal; the moments lower that metal by about 25 meV per Lu atom), Co's fitted energy and O₂'s fitted energy.", "Our list of phases has no other structure of this formula, so none was compared.", "Its gap is called direct or indirect in the zone of the magnetic cell, which is twice as large as the crystal's primitive cell and folds its bands.", "In our tests on oxides, the gap in r²SCAN with a U missed measured ones by 0.5 eV on average, and was about as often too wide as too narrow.", "r²SCAN+U can choose the wrong magnetic order, or give one to a crystal that really has none."], "caution": "Some of these results are doubtful; see the notes after them.", "structure": {"cell": {"a": 3.453, "b": 12.22, "c": 8.942}, "sites": [["K", "4c", 0, 0.2825, 0.25], ["Lu", "4a", 0, 0, 0], ["Co", "4c", 0, 0.5548, 0.25], ["O", "4c", 0, 0.9657, 0.25], ["O", "8f", 0, 0.3892, 0.5507]], "relaxed_in": "r²SCAN+U (U = 2.3 eV on Co)", "before_relaxation": {"source": "a calculated one from the Open Quantum Materials Database", "space_group": "Cmcm", "cell": {"a": 3.421, "b": 11.918, "c": 8.848}, "sites": [["K", "4c", 0, 0.2829, 0.25], ["Lu", "4a", 0, 0, 0], ["Co", "4c", 0, 0.5598, 0.25], ["O", "4c", 0, 0.9656, 0.25], ["O", "8f", 0, 0.3855, 0.5481]]}}, "values": {"formation_energy_eV_per_atom": -2.351, "energy_above_hull_meV_per_atom": 120, "band_gap_eV": 2.44, "gap_is_direct": true, "least_direct_gap_eV": 2.44, "density_g_per_cm3": 5.65, "volume_Å3_per_atom": 15.72, "magnetic_order": "antiferromagnetic", "kind_of_order_is_decided_in_this_method": true, "net_moment_μB_per_formula_unit": 0.0, "dimensions_of_bonding": 3, "is_polar": false, "nearest_neighbours_Å": {"Co–O": 1.91, "Lu–O": 2.24, "K–O": 2.83}, "neighbours": {"K": "8 O (2 at 2.83, 2 at 2.99 and 4 at 3.25 Å) [1 more O at 3.87 Å]", "Lu": "6 O (4 at 2.24 and 2 at 2.27 Å) [LuO₆ octahedron, angles 79 to 101°]", "Co": "4 O (2 at 1.91 and 2 at 2.04 Å) [CoO₄, with angles of 101, 116 and 138°]", "O1": "2 Co at 2.04 Å (116° apart), 2 Lu at 2.27 Å and 2 K at 2.83 Å", "O2": "1 Co at 1.91 Å, 2 Lu at 2.24 Å and 3 K (1 at 2.99 and 2 at 3.25 Å)"}, "shortest_distances_of_other_pairs_Å": {"Lu–Co": 2.9, "K–Co": 3.27, "K–K": 3.45, "Lu–Lu": 3.45, "Co–Co": 3.45, "K–Lu": 3.88}, "lowest_mixture_of_other_formulas": [{"formula": "KLuO2", "space_group": "R-3m", "share_of_atoms": 0.667, "formation_energy_eV_per_atom": -3.09, "structure_is_from": "the Materials Project"}, {"formula": "CoO", "space_group": "P6_3mc", "share_of_atoms": 0.333, "formation_energy_eV_per_atom": -1.233, "structure_is_from": "the Materials Project"}], "energy_above_that_mixture_meV_per_atom": 120}, "notes_on_the_results": {"notes": ["Through its 6 O, Lu shares edges with 2 Lu and 4 Co, and corners with 2 Lu (Lu–O–Lu 159°). Through its 4 O, Co shares edges with 4 Lu, and corners with 2 Co (Co–O–Co 116°). That count leaves out K.", "The CoO in the mixture lies 4 meV per atom below its usual form, which is in space group Fm-3m (COD 1533087).", "Occupations of the d shells' natural orbitals, out of 1 for each spin, with U = 2.3 eV on Co: Co, majority 0.99 × 3, 0.98 × 2 and minority 0.99, 0.98, 0.18, 0.13, 0.09.", "The electrons with a U may settle in several states, and this is the lowest that a search found in this cell."]}, "run_times": {"relaxation_and_ground_state": ["The learned potential PET-OMat, first guess at the structure, which DFT may not use (12 atoms): 12 s on 4 vCPUs (AMD EPYC).", "r²SCAN+U single point, 16 runs: from 9 s (12 atoms, 48 k-points, light settings) to 32 s (24 atoms, 24 k-points, spin-polarised, light settings) on 4 vCPUs (Intel Xeon), summing to 5.9 min.", "r²SCAN+U single point, 5 runs (spin-polarised): from 7 s (24 atoms, 24 k-points, light settings) to 26 s (12 atoms, 270 k-points) on 16 vCPUs, summing to 87 s.", "r²SCAN+U search for the lowest filling of the orbitals, 2 runs (spin-polarised, light settings): 29 s (24 atoms, 8 k-points) and 99 s (12 atoms, 20 k-points) on 4 vCPUs (Intel Xeon).", "r²SCAN+U relaxation, 2 runs (spin-polarised, 6 steps): 9 s (12 atoms, 81 k-points) and 14 s (24 atoms, 24 k-points) on 16 vCPUs (AMD EPYC).", "r²SCAN+U single point with band energies, 2 runs (24 atoms, 120 k-points, spin-polarised): 36 s (bands at 86 k-points) and 51 s (bands at 23 k-points) on 16 vCPUs.", "Together these used 86 vCPU-minutes."]}}